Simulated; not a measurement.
{"formula": "SrVO(PO4)", "space_group": "C2/c", "property": "Bader charges", "method": {"name": "r²SCAN+U (U = 1 eV on V), with Bader's analysis of the density", "program": "our DFT code", "known_error": "In our tests on over 100 crystals, our DFT code's and VASP's mean charges of an element differed by 0.01 e in the median, and by about 0.3 e at most, in perchlorates, where our DFT code's match a calculation with all the electrons."}, "notes": ["Sites are numbered by element in the order of the structure's list, and are given only where an element's atoms differ by 0.05 e or more.", "A Bader charge is not an oxidation state: in a salt it's usually smaller, and in an alloy it also counts how the atoms share the space.", "Our own script averages the atoms' charges, and gives any maximum of the density on a bond between two like atoms of a non-metal or metalloid to those atoms.", "The remaining notes are on the crystal's structure and ground state.", "In our tests on oxides, the gap in r²SCAN with a U missed measured ones by 0.5 eV on average, and was about as often too wide as too narrow.", "r²SCAN+U can choose the wrong magnetic order, or give one to a crystal that really has none."], "caution": "The crystal's structure or ground state is in some doubt; see the notes after the results.", "structure": {"cell": {"a": 6.713, "b": 8.987, "c": 7.021, "beta": 112.97}, "sites": [["Sr", "4e", 0, 0.3315, 0.25], ["V", "4a", 0, 0, 0], ["P", "4e", 0, 0.6834, 0.25], ["O", "4e", 0, 0.0635, 0.25], ["O", "8f", 0.0988, 0.2186, 0.6275], ["O", "8f", 0.1723, 0.4187, 0.9063]], "relaxed_in": "r²SCAN+U (U = 1 eV on V)", "starting_structure": "a calculated one from the Alexandria database"}, "values": {"mean_charges_e": {"Sr": 1.67, "V": 1.96, "P": 3.86, "O": -1.5}, "charges_of_unlike_sites_e": {"O1": -1.23, "O2": -1.56, "O3": -1.57}, "mean_basin_volumes_Å3": {"Sr": 16.1, "V": 8.4, "P": 2.8, "O": 14.0}}, "ground_state": {"method": "r²SCAN+U", "program": "our DFT code", "energy_above_hull_meV_per_atom": 31, "magnetic_order": "ferromagnetic", "kind_of_order_is_decided_in_this_method": false}, "notes_on_the_results": {"notes": ["The remaining notes are on the crystal's structure and ground state.", "The magnetic order is undecided, since the lowest states are too close to rank with confidence."]}, "run_times": {"this_property": ["Our DFT code, r²SCAN+U single point with Bader charges (16 atoms, 240 k-points, spin-polarised): 40 s on 16 vCPUs (AMD EPYC)."]}}